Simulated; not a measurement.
{"formula": "Zr5Te8", "space_group": "C2/m", "property": "band gap", "method": {"name": "HSE06, without phonons or spin–orbit coupling, but for the values that name the coupling", "program": "dft", "known_error": "In our tests HSE06 closed several narrow gaps, of up to 0.3 eV, and an optical one of 0.75 eV. A zero can also be false where the real crystal has a lower symmetry."}, "notes": ["The calculation keeps the crystal's symmetry, so it could miss a gap that needs orbitals or charges to order, or atoms to pair."], "structure": {"cell": {"a": 13.466, "b": 8.057, "c": 9.659, "beta": 133.83}, "sites": [["Zr", "2a", 0, 0, 0], ["Zr", "4h", 0, 0.2675, 0.5], ["Zr", "4i", 0.2503, 0, 0.0132], ["Te", "4i", 0.0475, 0, 0.3413], ["Te", "4i", 0.4513, 0, 0.6706], ["Te", "8j", 0.2037, 0.2603, 0.1726]], "relaxed_in": "r²SCAN+rVV10", "starting_structure": "a guess, made by putting other elements into another crystal's structure, and relaxing or resizing it with learned potentials"}, "values": {"band_gap_eV": 0.0, "band_gap_with_spin_orbit_eV": 0.0}, "ground_state": {"method": "r²SCAN+rVV10", "program": "dft", "energy_above_hull_meV_per_atom": 0, "band_gap_eV": 0.0, "band_gap_with_spin_orbit_eV": 0.0, "magnetic_order": "none"}, "notes_on_the_results": {"notes": ["When HSE06 is made self-consistent with spin–orbit coupling, there is still no gap."]}, "run_times": {"this_property": ["HSE06 single point with band energies (13 atoms, 45 k-points, bands at 11 k-points): 6.6 min on 16 vCPUs (AMD EPYC).", "r²SCAN+SOC single point with band energies (13 atoms, 72 k-points, with a search for the band edges over many further k-points): 53 s on 16 vCPUs (AMD EPYC).", "HSE06+SOC single point with band energies (13 atoms, 45 k-points, bands at 4 k-points): 42 min on 16 vCPUs (AMD EPYC).", "r²SCAN single point (13 atoms, 3×3×3 k-mesh): 11 s on 4 vCPUs (AMD EPYC).", "r²SCAN single point (13 atoms, 240 k-points): 18 s on 16 vCPUs (AMD EPYC).", "r²SCAN single point with band energies (13 atoms, 5×5×5 k-mesh, bands at 185 k-points): 23 s on 16 vCPUs (AMD EPYC).", "Together these used 13 vCPU-hours."]}}